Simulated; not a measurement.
{"formula": "Sr6TiO8", "space_group": "Fm-3m", "property": "point defect", "of": {"defect": "Nb on Ti's site"}, "method": {"name": "DD-RSH-CAM supercell at one k-point, with the atoms held where r²SCAN left them after a search in PBEsol, and corrected for its size", "program": "VASP 6.6.1, with our DFT code for the band gap and the permittivities, and pydefect 0.10.1 for the correction", "known_error": "Seventeen donors' levels were 0.19 eV from measured ones on average, but the six deeper than 0.1 eV were 0.4 off and the worst 1.7."}, "notes": ["Charges from +1 to −1 were calculated, in a supercell of 60 atoms whose images lie 10.0 Å apart. There, at one mean-value k-point, away from Γ, VASP relaxed nine defect structures with PBEsol, and then, with r²SCAN, the best at each charge that the defect held. A relaxation stops, often at its first step in the second functional, once it is predicted to gain under 4 meV more in the first or 8 meV in the second, and that gain is counted. One that runs out of steps may have up to 50 meV left. The size correction (after Kumagai and Oba) uses a static permittivity of 21.", "Only the nearest neighbours are listed, so longer bonds may be left out.", "The remaining notes are on the crystal's structure and ground state.", "In a wide-gap oxide of Ti, V, Nb, Ta, Mo or W, the gap in r²SCAN is typically 0 to 15% below the measured edge of absorption, by our tests."], "caution": "Some of these results are doubtful; see the notes after them.", "structure": {"cell": {"a": 10.024}, "sites": [["Sr", "24d", 0, 0.25, 0.25], ["Ti", "4a", 0, 0, 0], ["O", "8c", 0.25, 0.25, 0.25], ["O", "24e", 0.203, 0, 0]], "relaxed_in": "r²SCAN", "starting_structure": "a guess, made by putting other elements into a structure that a learned potential had relaxed, and scaling its cell"}, "values": {"host_band_gap_eV": 6.24, "stable_charges": [1, 0], "further_charges_may_be_stable": true, "transition_levels": [{"charges": "+1/0", "above_valence_band_eV": 5.06, "below_conduction_band_eV": 1.18}]}, "ground_state": {"method": "r²SCAN", "program": "our DFT code", "energy_above_hull_meV_per_atom": 74, "magnetic_order": "none"}, "notes_on_the_results": {"notes": ["VASP then ran DD-RSH-CAM on three of the defect's structures and on the perfect cell, with the atoms held. Those are the states that were stable in r²SCAN or might become so, with any other spin that lay lowest in PBEsol but that neither of the two could hold, and the hybrid hasn't tested any other charge. The valence-band top is the perfect cell's highest level, moved by r²SCAN's step from its k-point to the true top, and the gap of 6.2 eV is DD-RSH-CAM's by our DFT code. DD-RSH-CAM's share of exact exchange falls from 100% at short range to 28% at long range, which is the inverse of the crystal's electronic permittivity, and is half way between at 0.4 Å. Where a band edge is made of d levels whose shell isn't full, DD-RSH-CAM's gap can be far too wide: by 1 to 3 eV in the monoxides from MnO to NiO (Liu et al., 2020, J. Phys.: Condens. Matter 32, 015502). In our tests it is 0.7 eV too wide in TiO₂, whose shell is empty, and in LiCoO₂, whose cobalt has no moment, it is 6.5 eV where HSE06 gives 4.2.", "As the Fermi level rises through the gap, the defect's charge goes from +1 to 0. (+1/0) lies 5.06 eV above the valence-band top and 1.18 eV below the conduction-band bottom. No negative state was found to be stable in the gap (but no starting structure put a second electron into the first one's distortion).", "Counting from the valence-band top, the study from r²SCAN's energies, in HSE06's gap of 4.7 eV, has (+1/0) at 3.62 eV. That puts (+1/0) 1.13 eV below HSE06's conduction-band bottom. That study's energy at a charge of 0 isn't plain r²SCAN's, whose self-interaction tends to spread a carrier. The trapped electron's energy is taken from its orbital, as calculated in the same structure without that carrier. Not all of that study's levels are settled.", "At a charge of +1, it has 6 O at 2.04 Å, where Ti had 6 O at 2.04 Å. At a charge of 0, with one unpaired electron and 86% of the atoms' spin on one Nb, it has 6 O at 2.05 to 2.17 Å, where Ti had 6 O at 2.04 Å.", "With self-interaction taken out, the study in r²SCAN traps an electron 1.13 eV from the conduction-band bottom, at a charge of 0. Methods can differ by half an eV or more on such a carrier, even on one structure.", "Where Nb has a partly filled d or f shell, its levels are less sure, since its structures and spins come from semilocal functionals, and a hybrid too can misplace such a shell. At a charge of −1 the extra electrons spread widely from each of the search's usual starting structures that settled in PBEsol, whose conduction band lies too low. So three distorted starting structures were relaxed again at a k-point where that band lies 0.18 eV higher. None gave a settled structure with those electrons localised in the gap. A DX centre isn't ruled out."]}, "run_times": {"this_property": ["Our DFT code, r²SCAN DFPT permittivity and Born charges with their ground state (15 atoms, 4×4×4 k-mesh, further k-points of its own for the field's response): 9 s on 16 vCPUs (AMD EPYC).", "Our DFT code, RPA@r²SCAN dielectric matrix at one q-point with its ground state (15 atoms, 4 k-points, 1,051 empty bands, 150 eV screening cutoff): 16 s on 16 vCPUs (AMD EPYC).", "Our DFT code, DD-RSH-CAM single point (15 atoms, 3×3×3 k-mesh): 15 s on 16 vCPUs (AMD EPYC).", "Our DFT code, DD-RSH-CAM's screened stand-in single point with band energies (15 atoms, 3×3×3 k-mesh, bands at 1 k-point): 21 s on 16 vCPUs (AMD EPYC).", "Our DFT code, r²SCAN single point (15 atoms, 4×4×4 k-mesh): 6 s on 4 vCPUs (AMD EPYC).", "Our DFT code, HSE06 single point with band energies (15 atoms, 3×3×3 k-mesh, bands at 1 k-point): 20 s on 16 vCPUs (AMD EPYC).", "Our DFT code, r²SCAN single point with band energies (15 atoms, 4×4×4 k-mesh, bands at 4 k-points): 7 s on 4 vCPUs (AMD EPYC).", "Our DFT code, r²SCAN DFPT Γ-point phonons, permittivity and Born charges with their ground state (15 atoms, 4×4×4 k-mesh, further k-points of its own for the field's response): 46 s on 16 vCPUs (AMD EPYC).", "pydefect, finite-size charge corrections, 13 runs: 2 to 3 s each on 4 vCPUs (AMD EPYC), summing to 33 s.", "Its runs, timed or not, include those on the perfect crystal, and the semilocal search for the defect's structures."]}}